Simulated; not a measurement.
{"formula": "Y2Rh3Ge", "space_group": "R-3m", "property": "relaxed structure and formation energy", "method": {"name": "r²SCAN", "program": "dft", "known_error": "On alloys and other crystals with few anions or none in our tests, it missed measured formation enthalpies by 0.05 eV per atom and volumes by 1.5% on average."}, "notes": ["A learned potential took the relaxation's first steps, and DFT finished it. No distortion of lower symmetry was looked for, except any that an order of spins or orbitals brings, so the crystal may be unstable against one.", "The hull is built from a list of measured and predicted phases of these elements, in the same method. Most of those were relaxed by a learned potential and then loosely by DFT, which in a few left the potential's cell as it was.", "In our tests the cohesive energies of 22 transition metals missed by 0.4 eV per atom on average, and a compound carries its elements' errors in proportion.", "The states at the Fermi level are averaged over about 0.1 eV.", "The formation energy is relative to hcp Y (ferromagnetic in r²SCAN, unlike the real metal; the moments lower it by about 40 meV per atom), fcc Rh and diamond Ge.", "Our list of phases has no other structure of this formula, so none was compared."], "structure": {"cell": {"a": 5.571, "c": 11.824}, "sites": [["Y", "6c", 0, 0, 0.3705], ["Rh", "9d", 0.5, 0, 0.5], ["Ge", "3a", 0, 0, 0]], "relaxed_in": "r²SCAN", "before_relaxation": {"source": "a calculated one from the Materials Project", "space_group": "R-3m", "cell": {"a": 5.577, "c": 11.818}, "sites": [["Y", "6c", 0, 0, 0.3707], ["Rh", "9d", 0.5, 0, 0.5], ["Ge", "3a", 0, 0, 0]]}}, "values": {"formation_energy_eV_per_atom": -0.926, "energy_above_hull_meV_per_atom": 0, "cohesive_energy_eV_per_atom": 5.67, "band_gap_eV": 0.0, "states_at_fermi_level_per_eV_per_atom": 0.53, "unenhanced_sommerfeld_coefficient_mJ_per_K2_per_mol_of_atoms": 1.25, "density_g_per_cm3": 8.77, "volume_Å3_per_atom": 17.65, "magnetic_order": "none", "dimensions_of_bonding": 3, "is_polar": false, "nearest_neighbours_Å": {"Rh–Ge": 2.54, "Y–Rh": 2.9}, "neighbours": {"Y": "9 Rh (3 at 2.90 and 6 at 3.18 Å), 4 Y (1 at 3.06 and 3 at 3.33 Å) and 3 Ge at 3.25 Å", "Rh": "2 Ge at 2.54 Å, 4 Rh at 2.79 Å and 6 Y (2 at 2.90 and 4 at 3.18 Å)", "Ge": "6 Rh at 2.54 Å and 6 Y at 3.25 Å [icosahedron]"}, "lowest_mixture_of_other_formulas": [{"formula": "Y4Rh4Ge3", "space_group": "C2/c", "share_of_atoms": 0.458, "formation_energy_eV_per_atom": -1.022, "structure_is_by_analogy": true}, {"formula": "YRh2", "space_group": "Fd-3m", "share_of_atoms": 0.375, "formation_energy_eV_per_atom": -0.774, "structure_is_from": "the Materials Project"}, {"formula": "YRh2Ge", "space_group": "P6_3/mmc", "share_of_atoms": 0.167, "formation_energy_eV_per_atom": -0.926, "structure_is_from": "the Materials Project"}], "energy_above_that_mixture_meV_per_atom": -13}, "notes_on_the_results": {"notes": ["The relaxed crystal is itself among the listed phases, one from the Materials Project, and the Materials Project or the COD lists a sample in its space group.", "No lower state came from starting with parallel spins."]}, "run_times": {"relaxation_and_ground_state": ["r²SCAN single point, 5 runs (6 atoms): from 3 s (7×7×7 k-mesh, light settings) to 17 s (7×7×7 k-mesh, spin-polarised, light settings) on 4 vCPUs (AMD EPYC), summing to 47 s.", "r²SCAN relaxation (6 atoms, 500 k-points, 6 steps): 33 s on 4 vCPUs (AMD EPYC).", "r²SCAN single point with band energies (6 atoms, 484 k-points, bands at 247 k-points): 16 s on 4 vCPUs (AMD EPYC).", "Together these used 6.4 vCPU-minutes."]}}